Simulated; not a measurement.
{"title": "Selective deposition: the packing of a layer of BuNH₂ [butylamine] on bare TiN(100)", "series": [{"series": "Selective deposition: a layer of BuNH₂ [butylamine] on each surface", "what_changes": "the surface"}, {"series": "Selective deposition: a layer of each inhibitor on bare TiN(100)", "what_changes": "the inhibitor"}], "layer": "a layer of C₄H₁₀N from BuNH₂, held by N–Ti bonds", "equation": "BuNH₂ → C₄H₁₀N* + ½ H₂", "notation": "A star marks what is bound to the surface.", "method": {"slab": "The slab was cut from the bulk crystal, with 4 atomic layers. The lowest 2 are held at the bulk's places. Its pattern was then repeated in a wider cell. For this record DFT relaxed all but the 80 held atoms of the slab's 160 (Ti₈₀N₈₀), in a periodic cell of 13.36 by 13.36 Å at 90° (1.78 nm²) that is 27.5 Å high.", "dft": "Plane-wave PAW DFT, with a cutoff of 510 eV (around which the plane waves fade out), a 2×2 mesh of k-points shifted from Γ by 0.5 and 0.5 of a step, Gaussian smearing of 0.2 eV and a dipole correction. Each gas is one molecule in a box, at the same cutoff. Structures were converged on r²SCAN+rVV10's own forces, nearly always to 0.04 eV/Å, and to 0.1 unless a doubt says otherwise, by our optimiser, in which a learned potential only chooses the next point. Each energy is then a single point with a search for lower electronic states, magnetic ones included. The values in optB88-vdW, rev-vdW-DF2 and RPBE are such single points on r²SCAN+rVV10's structures, and not those methods' own minima or saddles. RPBE has no dispersion term, so can put a state that dispersion binds, as it does a large adsorbed molecule, far too high.", "form": "Its form is the product of a first reaction on the clean face: scission of its N–H bond at the face's N. Our rule on r²SCAN+rVV10's rates picked it as the likeliest to last, of the forms that were calculated. The hydrogen that it leaves on the face is taken to go as H₂, with no barrier calculated. The fragment may well go on to lose more, which this layer leaves out.", "search": "Molecules were added one at a time, from 1077 starts in all, which the potential PET-MAD (PET-MAD-S 1.6, learned from r²SCAN without spin), with D3(BJ) added, relaxed and ranked. The molecules could change their sites, and evenly spaced starts were tried too. The best were also annealed from 450 K with a second learned potential. At each listed coverage DFT took a few steps from the best few of each search, and relaxed the lowest. A lower packing may exist."}, "known_errors": ["This method's transition states missed our check against measurements: r²SCAN+rVV10 put 18 of 19, mostly of small molecules on silicon and metals, lower against the gas than experiments do, and was off by 0.38 eV on average (76% of their mean size, or 3.7 decades in a rate at 250 °C), and rev-vdW-DF2 by 0.30 eV (59%). A second check judged r²SCAN+rVV10's mean errors by pass marks that we fixed beforehand. Its measurements are mostly of small molecules, and its desorptions mostly of weakly bound ones, near 200 K. The 55 free-energy barriers to desorption from metals were 22% off, mostly too high, which passes, but is no better than guessing one value for all (rev-vdW-DF2 was 30% off, mostly too low, and misses). Without Au and Ag r²SCAN+rVV10's error is 32%, which would miss. The 31 on bare oxides and graphite were 18% off, which passes (rev-vdW-DF2 was 29% off, and misses). The 20 prefactors of desorption were 1.5 decades off, mostly too high, which only just passes, but is no better than guessing one value for all. The 16 free-energy barriers to a first reaction on metals were 26% off, mostly too low, which misses (rev-vdW-DF2 was 26% off, mostly too low, and misses). The 14 free-energy barriers to a layer's decomposition on metals were 51% off, mostly too high, which misses, and is no better than guessing one value for all (rev-vdW-DF2 was 50% off, and misses). The worst was four times too high, in a perfect layer that left its fragments no free site, and 3 more layers gave no value. The 10 chances that a precursor reacts at a collision were 4.2 decades off, too high in 8, which misses, and is no better than guessing one value for all (rev-vdW-DF2 was 4.0 decades off, too high in 8, and misses). About half of those references are our estimates from the dose that saturates a face, whereas the calculation is for its best site. The 12 chances that H₂ or CH₄ reacts at a collision with a metal were 1.6 decades off, too high in 12, which passes (rev-vdW-DF2 was 1.0 decades off, too high in 10, and passes). The 43 full layers' densities were 27% off, which misses. On metals the outcome was right for 42 of 43 molecules that react on heating, and 18 of 27 that leave whole, which misses. Another 5 of its slowest cases hadn't ended. No rate was checked for a precursor of Mo, Ru or Hf, on a native oxide, or for any precursor on a layer.", "Of 30 random early layers that were searched again, twice as hard and from another seed, 28 (nine on conductors) were compared in r²SCAN+rVV10, as the other two had since been given another form. The full layer's count changed in 10 (36%), by one molecule in seven and by two in three, so its density is rough. At the same coverage the mean energy of adding moved by 0.05 eV on average (4% of its mean size), either way. The first molecule's moved by over 0.1 eV in five, and by 0.69 eV (32%) at most.", "Every molecule takes one form, that of the first on the clean face, and counts only if it lies about as close to the face as that. Later reactions, such as further bonds to the face or cross-links, are left out, as are the barriers to adding each molecule. The cell holds a whole number of molecules, so the density comes in steps of 0.56 per nm². A real layer has disorder and gaps that so small a cell can't show.", "Energies are electronic ones, extrapolated to no smearing, with no zero-point, thermal or entropy terms and no spin–orbit coupling. They hold for this slab and coverage, and the slab's size wasn't varied for this case.", "These are calculated steps on ideal slabs, and no forecast of whether or where a film grows, even where the methods agree. A rule that we built on such steps called 22 of 50 published cases of selective deposition rightly (44%), where always saying “no selectivity” gets 25."], "doubts": ["Some of these results are doubtful; see the notes after them."], "coverages": {"about": "An energy of adding is the equation's, for each molecule that was added since the row before, and is negative where that is favourable. Heights are those of each molecule's top atom above the clean face's four highest heavy atoms. The hidden share and the widest opening (a circle's diameter) are of the molecules' van der Waals spheres, seen from straight above. The spacing is the mean distance to the nearest molecule's foot. Charges are Bader's, for each molecule's largest fragment. All but the energies are r²SCAN+rVV10's.", "in_order": [{"molecules": 0, "per_nm2": 0.0, "dipole_e_Å": -0.25, "work_function_eV": 2.81}, {"molecules": 1, "per_nm2": 0.6, "energy_of_adding_eV": {"r²SCAN+rVV10": -0.93, "rev-vdW-DF2": -0.72, "optB88-vdW": -0.91, "RPBE": 0.26}, "bonds_to_the_face": {"N–Ti": {"for_each_molecule": 1.0, "mean_Å": 1.94}}, "heights_Å": [4.6], "spacing_Å": 13.4, "hidden_share": 0.17, "widest_opening_Å": 11.4, "charge_e": -0.56, "dipole_e_Å": -0.23, "work_function_eV": 2.78}, {"molecules": 2, "per_nm2": 1.1, "bonds_to_the_face": {"N–Ti": {"for_each_molecule": 1.0, "mean_Å": 1.95}}, "heights_Å": [4.6, 4.8], "spacing_Å": 5.9, "hidden_share": 0.34, "widest_opening_Å": 7.5, "charge_e": -0.56, "dipole_e_Å": -0.18, "work_function_eV": 2.72}, {"molecules": 3, "per_nm2": 1.7, "bonds_to_the_face": {"N–Ti": {"for_each_molecule": 1.0, "mean_Å": 1.94}}, "heights_Å": [4.3, 4.8, 4.8], "spacing_Å": 4.1, "hidden_share": 0.52, "widest_opening_Å": 7.7, "charge_e": -0.56, "dipole_e_Å": -0.12, "work_function_eV": 2.65}, {"molecules": 4, "per_nm2": 2.2, "bonds_to_the_face": {"N–Ti": {"for_each_molecule": 1.0, "mean_Å": 1.94}}, "heights_Å": [4.6, 4.7, 4.8, 4.8], "spacing_Å": 4.6, "hidden_share": 0.68, "widest_opening_Å": 4.3, "charge_e": -0.56, "dipole_e_Å": -0.12, "work_function_eV": 2.64}, {"molecules": 6, "per_nm2": 3.4, "bonds_to_the_face": {"N–Ti": {"for_each_molecule": 1.0, "mean_Å": 1.94}}, "heights_Å": [5.1, 5.2, 5.2, 5.3, 5.4, 5.6], "spacing_Å": 4.3, "hidden_share": 0.95, "widest_opening_Å": 1.7, "charge_e": -0.54, "dipole_e_Å": -0.31, "work_function_eV": 2.83}, {"molecules": 7, "per_nm2": 3.9, "bonds_to_the_face": {"N–Ti": {"for_each_molecule": 1.0, "mean_Å": 1.94}}, "heights_Å": [5.2, 5.2, 5.2, 5.6, 6.8, 7.1, 7.4], "spacing_Å": 3.9, "hidden_share": 0.96, "widest_opening_Å": 0.7, "charge_e": -0.53, "dipole_e_Å": -0.39, "work_function_eV": 2.9}, {"molecules": 8, "per_nm2": 4.5, "bonds_to_the_face": {"N–Ti": {"for_each_molecule": 1.0, "mean_Å": 1.93}}, "heights_Å": [4.7, 6.4, 6.5, 6.7, 7.0, 7.2, 7.2, 7.4], "spacing_Å": 4.2, "hidden_share": 0.97, "widest_opening_Å": 1.3, "charge_e": -0.52, "dipole_e_Å": -0.33, "work_function_eV": 2.84}, {"molecules": 9, "per_nm2": 5.0, "bonds_to_the_face": {"N–Ti": {"for_each_molecule": 1.0, "mean_Å": 1.93}}, "heights_Å": [4.9, 6.8, 7.2, 7.3, 7.4, 7.4, 7.6, 7.7, 7.7], "spacing_Å": 4.0, "hidden_share": 0.98, "widest_opening_Å": 0.6, "charge_e": -0.51, "dipole_e_Å": -0.37, "work_function_eV": 2.85}, {"molecules": 10, "per_nm2": 5.6, "is": "the full layer", "bonds_to_the_face": {"N–Ti": {"for_each_molecule": 1.0, "mean_Å": 1.93}}, "heights_Å": [7.4, 7.4, 7.4, 7.4, 7.4, 7.4, 7.4, 7.4, 7.4, 7.4], "spacing_Å": 4.2, "hidden_share": 1.0, "widest_opening_Å": 0.0, "charge_e": -0.51, "dipole_e_Å": -0.39, "work_function_eV": 2.85}, {"molecules": 11, "per_nm2": 6.2, "is": "one more than the full layer", "bonds_to_the_face": {"N–Ti": {"for_each_molecule": 1.0, "mean_Å": 1.93}}, "heights_Å": [7.3, 7.3, 7.5, 7.7, 7.7, 7.7, 7.7, 7.8, 7.8, 7.9, 8.0], "spacing_Å": 3.6, "hidden_share": 1.0, "widest_opening_Å": 0.3, "charge_e": -0.5, "dipole_e_Å": -0.5, "work_function_eV": 2.97}]}, "full_layer": {"criterion": "By our own criterion the layer is full once further molecules would each gain over 0.5 eV less than the first, on average. That is the least limit that we use.", "molecules": 10, "per_nm2": 5.6, "count_by_each_method_among_the_listed_coverages": {"r²SCAN+rVV10": 10, "rev-vdW-DF2": 10, "optB88-vdW": 10, "RPBE": 9}}, "values": [{"quantity": "the energy of adding the first molecule", "eV": {"r²SCAN+rVV10": -0.93, "rev-vdW-DF2": -0.72, "optB88-vdW": -0.91, "RPBE": 0.26}, "agreement": "The slab's 3 methods with dispersion agree on the sign, and span 0.21 eV, or 23% of r²SCAN+rVV10's value. RPBE, without dispersion, has the opposite sign to r²SCAN+rVV10."}, {"quantity": "the mean energy of adding a molecule, up to the full layer", "eV": {"r²SCAN+rVV10": -0.99, "rev-vdW-DF2": -0.8, "optB88-vdW": -1.07, "RPBE": 0.35}, "agreement": "The slab's 3 methods with dispersion agree on the sign, and span 0.27 eV, or 27% of r²SCAN+rVV10's value. RPBE, without dispersion, has the opposite sign to r²SCAN+rVV10."}], "notes": ["On a 3×3 mesh of k-points, r²SCAN+rVV10 moves the first molecule's energy by -0.03 eV (4%).", "On a 3×3 mesh of k-points, r²SCAN+rVV10 moves the full layer's mean energy by -0.02 eV (2%).", "optB88-vdW's values are less sure, since the program warned of the cell with 11 molecules (density in vacuum).", "rev-vdW-DF2's values are less sure, since the program warned of the cell with 11 molecules (density in vacuum).", "RPBE's values are less sure, since the program warned of the cell with 9 molecules and the cell with 11 molecules (density in vacuum)."], "structure": {"about": "The full layer as r²SCAN+rVV10 relaxed it, in Å, without the hydrogens on carbon. The vacuum lies along +z.", "cell_in_the_plane": [[13.36, 0.0], [0.0, 13.36]], "molecules": ["C 7.50 2.07 19.01; C 8.12 1.44 17.77; C 7.11 1.09 16.69; C 7.72 0.44 15.46; N 6.73 -0.02 14.51; H 6.02 -0.58 14.97", "C 8.84 6.07 19.01; C 9.46 5.45 17.77; C 8.44 5.10 16.69; C 9.05 4.44 15.46; N 8.06 3.99 14.51; H 7.36 3.42 14.97", "C 10.17 10.08 19.01; C 10.79 9.45 17.77; C 9.78 9.11 16.69; C 10.39 8.45 15.46; N 9.40 8.00 14.51; H 8.69 7.43 14.97", "C 2.16 12.76 19.01; C 2.78 12.13 17.77; C 1.76 11.78 16.69; C 2.37 11.12 15.46; N 1.38 10.67 14.51; H 0.68 10.11 14.97", "C 0.82 8.75 19.01; C 1.44 8.12 17.77; C 0.43 7.77 16.69; C 1.04 7.12 15.46; N 0.05 6.66 14.51; H -0.66 6.10 14.97", "C 6.17 11.42 19.01; C 6.79 10.79 17.77; C 5.77 10.44 16.69; C 6.38 9.79 15.46; N 5.39 9.34 14.51; H 4.69 8.77 14.97", "C 3.50 3.41 19.01; C 4.12 2.78 17.77; C 3.10 2.43 16.69; C 3.71 1.77 15.46; N 2.72 1.32 14.51; H 2.01 0.75 14.97", "C 4.83 7.41 19.01; C 5.45 6.79 17.77; C 4.43 6.44 16.69; C 5.04 5.78 15.46; N 4.06 5.33 14.51; H 3.35 4.76 14.97", "C 11.51 14.09 19.01; C 12.13 13.46 17.77; C 11.11 13.11 16.69; C 11.72 12.46 15.46; N 10.74 12.01 14.51; H 10.03 11.44 14.97", "C 12.85 4.74 19.01; C 13.47 4.12 17.77; C 12.45 3.77 16.69; C 13.06 3.11 15.46; N 12.07 2.66 14.51; H 11.36 2.09 14.97"], "atoms_of_the_face_that_they_are_bonded_to": "Ti 2.67 1.34 12.58; Ti 1.34 10.69 12.58; Ti 6.68 0.01 12.58; Ti 0.00 6.68 12.59; Ti 5.34 9.36 12.58; Ti 10.69 12.03 12.59; Ti 12.02 2.68 12.58; Ti 4.01 5.35 12.58; Ti 9.35 8.02 12.59; Ti 8.02 4.01 12.59"}, "notes_on_the_results": {"doubts": ["The program warned of the cell with 11 molecules (density in vacuum)."]}, "run_times": ["search for a layer's packing with the learned potential PET-MAD and D3(BJ), 12 runs (175 to 340 atoms): 446 to 2,511 s each on 32 vCPUs (AMD EPYC, Intel Xeon).", "r²SCAN+rVV10 relaxation, with the learned potential PET-MAD choosing the steps, 3 runs (160 to 295 atoms): 149 to 438 s each on 16 vCPUs (AMD EPYC).", "r²SCAN+rVV10 single point, with a search for lower electronic states, 13 runs (160 to 325 atoms): 1,002 to 3,038 s each on 16 vCPUs (AMD EPYC, Intel Xeon).", "anneals by molecular dynamics, and relaxations with a learned potential, and not DFT, 10 runs (175 to 325 atoms): 57 to 131 s each on one shared H100.", "r²SCAN+rVV10 start of a relaxation, with the learned potential PET-MAD choosing the steps, 50 runs (175 to 325 atoms): 159 to 999 s each on 16 vCPUs (AMD EPYC, Intel Xeon).", "r²SCAN+rVV10 relaxation of a molecule in the DFT code, with the learned potential PET-MAD choosing the steps, 2 runs (2 to 16 atoms): 13 to 57 s each on 8 vCPUs (AMD EPYC, Intel Xeon).", "r²SCAN+rVV10 single point of a molecule in the DFT code, with a search for lower electronic states, 2 runs (2 to 16 atoms): 14 to 154 s each on 8 vCPUs (AMD EPYC, Intel Xeon).", "search for a layer's weakest molecule with the learned potential PET-MAD and D3(BJ) (310 atoms): 369 s on 16 vCPUs (AMD EPYC).", "rev-vdW-DF2 single point, with a search for lower electronic states, 12 runs (160 to 325 atoms): 308 to 1,805 s each on 16 vCPUs (AMD EPYC, Intel Xeon).", "optB88-vdW single point, with a search for lower electronic states, 12 runs (160 to 325 atoms): 338 to 1,491 s each on 16 vCPUs (AMD EPYC, Intel Xeon).", "RPBE single point, with a search for lower electronic states, 12 runs (160 to 325 atoms): 419 to 1,538 s each on 16 vCPUs (AMD EPYC, Intel Xeon).", "rev-vdW-DF2 single point of a molecule in the DFT code, with a search for lower electronic states, 2 runs (2 to 16 atoms): 14 to 28 s each on 8 vCPUs (AMD EPYC).", "optB88-vdW single point of a molecule in the DFT code, with a search for lower electronic states, 2 runs (2 to 16 atoms): 14 to 31 s each on 8 vCPUs (AMD EPYC).", "RPBE single point of a molecule in the DFT code, with a search for lower electronic states, 2 runs (2 to 16 atoms): 7 to 17 s each on 8 vCPUs (AMD EPYC).", "r²SCAN+rVV10 single point, with a search for lower electronic states, 3 runs (160 to 310 atoms): 900 to 2,993 s each on 32 vCPUs (AMD EPYC, Intel Xeon)."]}